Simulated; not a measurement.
{"formula": "Na2TlHgF8", "space_group": "P-1", "property": "Bader charges", "method": {"name": "r²SCAN, with Bader's analysis of the density", "program": "our DFT code", "known_error": "In our tests on over 100 crystals, our DFT code's and VASP's mean charges of an element differed by 0.01 e in the median, and by about 0.3 e at most, in perchlorates, where our DFT code's match a calculation with all the electrons."}, "notes": ["Sites are numbered by element in the order of the structure's list, and are given only where an element's atoms differ by 0.05 e or more.", "A Bader charge is not an oxidation state: in a salt it's usually smaller, and in an alloy it also counts how the atoms share the space.", "Our own script averages the atoms' charges, and gives any maximum of the density on a bond between two like atoms of a non-metal or metalloid to those atoms.", "The values leave out spin–orbit coupling.", "The remaining notes are on the crystal's structure and ground state.", "r²SCAN can choose the wrong magnetic order, or give one to a crystal that really has none."], "caution": "The crystal's structure or ground state is in some doubt; see the notes after the results.", "values": {"mean_charges_e": {"Na": 0.91, "Tl": 1.95, "Hg": 1.62, "F": -0.67}, "charges_of_unlike_sites_e": {"F1": -0.71, "F2": -0.63, "F3": -0.63, "F4": -0.72}, "mean_basin_volumes_Å3": {"Na": 8.1, "Tl": 14.7, "Hg": 15.9, "F": 14.2}}, "structure": {"cell": {"a": 3.817, "b": 5.436, "c": 7.824, "alpha": 84.88, "beta": 89.66, "gamma": 86.32}, "sites": [["Na", "2i", 0.4992, 0.4996, 0.7545], ["Tl", "1a", 0, 0, 0], ["Hg", "1b", 0, 0, 0.5], ["F", "2i", 0.0257, 0.2553, 0.7794], ["F", "2i", 0.0375, 0.2211, 0.2694], ["F", "2i", 0.4398, 0.7584, 0.4806], ["F", "2i", 0.4872, 0.7664, 0.9729]], "relaxed_in": "r²SCAN", "starting_structure": "a calculated one from the Alexandria database"}, "ground_state": {"method": "r²SCAN", "program": "our DFT code", "energy_above_hull_meV_per_atom": 21, "magnetic_order": "antiferromagnetic", "kind_of_order_is_decided_in_this_method": false}, "notes_on_the_results": {"notes": ["The remaining notes are on the crystal's structure and ground state.", "The magnetic order is undecided, since the lowest states are too close to rank with confidence.", "The gap depends on the order: in r²SCAN and on the same k-points, another state, with a net moment of 1.0 μB per formula unit, has a gap that is 0.12 eV narrower.", "At its size, the gap in r²SCAN is typically 20 to 40% too narrow, by our tests, and can be under half the real one."]}, "run_times": {"this_property": ["Our DFT code, r²SCAN single point with Bader charges (24 atoms, 120 k-points, spin-polarised): 80 s on 16 vCPUs (Intel Xeon)."]}}